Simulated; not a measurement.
{"formula": "MgZn3Se4", "space_group": "I-42m", "property": "point defect", "of": {"defect": "interstitial Se"}, "method": {"name": "r²SCAN supercell at one k-point, searched from several starting structures in PBEsol, corrected for its size, and set against HSE06's band edges", "program": "VASP 6.6.1, with our DFT code for the band edges and the permittivity, and pydefect 0.10.1 for the correction", "known_error": "This sort of defect wasn't checked systematically, but donors' levels deeper than 0.1 eV were 0.4 eV from measured ones on average, and anion vacancies' 0.6 eV; formation energies were 0.5 eV off for Schottky and Frenkel pairs, nearly all in halides, and a like calculation of neutral oxygen vacancies was 0.8 eV off."}, "notes": ["The remaining notes are on the crystal's structure and ground state.", "The gap in r²SCAN is typically 20 to 30% too narrow, by our tests."], "caution": "Some of these results are doubtful; see the notes after them.", "values": {"host_band_gap_eV": 2.68, "stable_charges": [2, 1, 0], "transition_levels": [{"charges": "+2/+1", "above_valence_band_eV": 0.19, "below_conduction_band_eV": 2.49}, {"charges": "+1/0", "above_valence_band_eV": 0.39, "below_conduction_band_eV": 2.28}], "formation_energy_with_fermi_level_at_valence_band_top_eV": {"+2": 1.29, "+1": 1.49, "0": 1.88, "-1": 5.02, "-2": 7.68}, "formation_energy_with_fermi_level_in_mid_gap_eV": 1.88, "growth_for_these_energies": {"favours_the_defect": "most", "chemical_potentials_from_elements_at_0_K_eV": {"Se": -0.03}, "in_equilibrium_with": ["the phases into which the crystal would decompose, in its place", "solid ZnSe from the Materials Project", "solid MgSe₂ from the Materials Project"]}, "opposite_growth": {"chemical_potentials_from_elements_at_0_K_eV": {"Se": -1.7}, "in_equilibrium_with": ["the phases into which the crystal would decompose, in its place", "elemental Zn", "solid MgSe from the Materials Project"], "adds_to_formation_energy_eV": 1.67}, "unpaired_electrons": {"+2": 0, "+1": 1, "0": 0}, "capture_of_a_carrier": {"charge_before": 1, "captures": "electron", "zero_phonon_line_eV": 2.29, "relaxation_energy_eV": 0.31, "mean_phonon_energy_meV": 26, "huang_rhys_factor": 11.8, "classical_barrier_to_nonradiative_capture_eV": 3.2, "emission_peak_if_radiative_eV": 1.98, "emission_width_at_300_K_eV": 0.31}}, "structure": {"cell": {"a": 5.739, "c": 11.464}, "sites": [["Mg", "2a", 0, 0, 0], ["Zn", "2b", 0, 0, 0.5], ["Zn", "4d", 0, 0.5, 0.25], ["Se", "8i", 0.2422, 0.2422, 0.3718]], "relaxed_in": "r²SCAN", "starting_structure": "a calculated one from the Alexandria database"}, "ground_state": {"method": "r²SCAN", "program": "our DFT code", "energy_above_hull_meV_per_atom": 11, "magnetic_order": "none"}, "notes_on_the_results": {"notes": ["Charges from +2 to −2 were calculated, in a supercell of 48 atoms whose images lie 10.7 Å apart. There, at one mean-value k-point, away from Γ, VASP relaxed 16 defect structures with PBEsol, and then, with r²SCAN, the best at each charge that the defect held. A relaxation stops, often at its first step in the second functional, once it is predicted to gain under 4 meV more in the first or 8 meV in the second, and that gain is counted. One that runs out of steps may have up to 50 meV left. The size correction (after Kumagai and Oba) uses a static permittivity of 8.7.", "Aligned by the mean electrostatic potential, HSE06's valence-band top lies 0.34 eV below r²SCAN's, and its conduction-band bottom 0.16 eV above r²SCAN's, whose gap is 2.18 eV with the supercell's settings. Unless it is said below, a deep level stays put while those edges move, so its depth changes by that edge's shift.", "No negative state was found to be stable in the gap (though the crossing (0/−2) lies only 0.22 eV inside the conduction band).", "At a charge of 0, it has 1 Zn at 2.34 Å, 1 Se at 2.39 Å and 1 Mg at 2.65 Å, and one Se atom has moved 1.1 Å away from it. At a charge of +1, with one unpaired electron and 62% of the atoms' spin on two Se, it has 1 Se at 2.33 Å, 2 Zn at 2.43 to 2.77 Å and 1 Mg at 2.76 Å, and one Se atom has moved 1.2 Å away from it. At a charge of +2, it has 2 Se at 2.41 Å and 1 Zn at 2.44 Å, and one Zn atom has moved 1.4 Å away from it.", "At a charge of −2 it or the atoms near it can rearrange, but the best such structure that was found misses being stable by 0.44 eV where it comes nearest: it has 4 Zn at 2.57 to 2.76 Å, 2 Mg at 2.59 to 2.62 Å and 4 Se at 3.02 to 3.06 Å.", "These energies put the crystal 11 meV per atom above its competing phases of other formulas, which is within the functional's error, so it is taken as level with them, which narrows the chemical potentials' range or fixes them. From its element at 0 K, whatever else that would form, it costs 0.03 eV less.", "At a charge of +1 the defect can capture an electron from the conduction-band bottom, which frees 2.29 eV. The atoms then move, by 4.5 amu^½ Å in mass-weighted distance, and give 0.31 eV to phonons, so the emission peaks at 1.98 eV. Of that relaxation, 0.10 eV is the correction for the cell's size, mostly for the ions' polarisation beyond it. The motion and its forces are only those within the cell. By the forces that set off that motion, the phonons' mean energy is 26 meV, and so the Huang–Rhys factor is 12. That makes the band 0.21 eV wide at half its height in the cold, and 0.31 eV at 300 K. The two states' parabolas cross 3.2 eV up, which is the classical barrier to capture without light. Any error in HSE06's gap passes into these energies. Stiff modes rule the phonons' mean energy, so the Huang–Rhys factor is a lower bound. In our tests in GaN, this method's emission peaks were 0.15 to 0.9 eV too low.", "That near the valence-band top, and at so high a charge, (+2/+1) may not lie in the gap at all, given the error of the correction for the cell's size.", "The level (+2/+1) lies inside r²SCAN's own valence band, and would leave the gap if it moved with that edge to HSE06's. The charge +1 is stable by only 0.10 eV, which is within this method's error, so it may not be stable at all. Each charge's spin was chosen in PBEsol, at a k-point that splits degenerate levels, so a higher one may be the true one. Only its likeliest places were calculated, so a lower one may have been missed. Only the nearest neighbours are listed, so longer bonds may be left out. HSE06 often makes so wide a gap too narrow, by a few tenths of an eV or, in the widest, by over 2 eV, so levels may lie further from one edge or both than is given, and one just inside the true gap may be missed. The edges' error also passes into the formation energies of charged states, and of those with a shallow or localised carrier."]}, "run_times": {"this_property": ["Our DFT code, r²SCAN single point (8 atoms, 75 k-points): 8 s on 4 vCPUs (Intel Xeon 6975P-C).", "Our DFT code, HSE06 single point with band energies (8 atoms, 75 k-points, bands at 1 k-point): 45 s on 16 vCPUs (Intel Xeon).", "Our DFT code, r²SCAN single point with band energies (8 atoms, 5×5×5 k-mesh, bands at 4 k-points): 6 s on 4 vCPUs (Intel Xeon 6975P-C).", "Our DFT code, r²SCAN DFPT Γ-point phonons, permittivity and Born charges with their ground state (8 atoms, 75 k-points, further k-points of its own for the field's response): 2.3 min on 4 vCPUs (Intel Xeon Platinum 8488C).", "pydefect, finite-size charge corrections, 16 runs: 2 to 3 s each on 4 vCPUs, summing to 33 s.", "Its runs, timed or not, include those on the perfect crystal, and any on an element, but not those behind its hull of competing phases."]}}